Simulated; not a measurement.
{"formula": "Cr4Rh3Ir2", "space_group": "C2/m", "property": "relaxed structure and formation energy", "method": {"name": "r²SCAN", "program": "dft", "known_error": "On magnetic metals in our tests, it missed measured formation enthalpies by 0.08 eV per atom and volumes by 2% on average. Its competing phases and elements may have used any of our builds. Put on one zero, their energies agreed within 0.13 meV per atom in nine of ten, but about one magnetic run in fifty ended in another state."}, "notes": ["A learned potential took the relaxation's first steps, and DFT finished it. No distortion of lower symmetry was looked for, except any that an order of spins or orbitals brings, so the crystal may be unstable against one.", "In our tests the cohesive energies of 22 transition metals missed by 0.4 eV per atom on average, and a compound carries its elements' errors in proportion.", "The states at the Fermi level are averaged over about 0.1 eV.", "A label such as Cr1 counts that element's sites, in the structure's order.", "The formation energy is relative to antiferromagnetic bcc Cr, fcc Rh and fcc Ir.", "Our list of phases has no other structure of this formula, so none was compared.", "r²SCAN puts the magnetic metals Cr, Fe and Co too low in energy beside many of their compounds, so one that has been made can seem unstable, most of all where that element is among its competing phases. In our tests, the formation energies of CoSb, Co₂P, Zr₂Co, HfCo₂, FeGe, FeSi and Cr₃Si lay about 0.1 to 0.2 eV per atom above measured ones, but those of Pt's alloys with Cr or Fe (CrPt₃, FePt, FePt₃ and Fe₃Pt) lay about as far below.", "r²SCAN can give a metal moments that are too large, or that the real one lacks, and can choose the wrong order.", "r²SCAN's large moments on Cr made several metals' volumes over 5% too large in our tests."], "values": {"formation_energy_eV_per_atom": -0.168, "energy_above_hull_meV_per_atom": 32, "cohesive_energy_eV_per_atom": 5.11, "band_gap_eV": 0.0, "states_at_fermi_level_per_eV_per_atom": 0.84, "unenhanced_sommerfeld_coefficient_mJ_per_K2_per_mol_of_atoms": 1.97, "density_g_per_cm3": 12.2, "volume_Å3_per_atom": 13.63, "magnetic_order": "antiferromagnetic", "kind_of_order_is_decided_in_this_method": true, "net_moment_μB_per_formula_unit": 0.0, "formation_energy_with_spin_orbit_eV_per_atom": -0.169, "band_gap_with_spin_orbit_eV": 0.0, "states_at_fermi_level_with_spin_orbit_per_eV_per_atom": 0.86, "dimensions_of_bonding": 3, "is_polar": false, "nearest_neighbours_Å": {"Cr–Rh": 2.64, "Cr–Ir": 2.65}, "neighbours": {"Cr1": "6 Rh (2 at 2.64, 2 at 2.70 and 2 at 2.71 Å), 3 Ir (2 at 2.65 and 1 at 2.66 Å) and 3 Cr (2 at 2.70 and 1 at 2.77 Å) [cuboctahedron]", "Cr2": "4 Rh (2 at 2.65, 1 at 2.68 and 1 at 2.70 Å), 4 Ir (1 at 2.65, 2 at 2.67 and 1 at 2.69 Å) and 4 Cr (2 at 2.69 and 2 at 2.70 Å) [cuboctahedron]", "Rh1": "8 Cr (2 at 2.64, 4 at 2.65 and 2 at 2.68 Å) and 4 Ir at 2.72 Å [cuboctahedron]", "Rh2": "6 Cr (1 at 2.64, 3 at 2.70 and 2 at 2.71 Å), 3 Rh (1 at 2.65 and 2 at 2.69 Å) and 3 Ir (2 at 2.68 and 1 at 2.69 Å) [cuboctahedron]", "Ir": "7 Cr at 2.65 to 2.69 Å and 5 Rh (2 at 2.68, 1 at 2.69 and 2 at 2.72 Å) [cuboctahedron]"}, "shortest_distances_of_other_pairs_Å": {"Ir–Ir": 3.82}, "lowest_mixture_of_other_formulas": [{"formula": "CrIr", "space_group": "Cmmm", "share_of_atoms": 0.444, "formation_energy_eV_per_atom": -0.253, "structure_is_by_analogy": true}, {"formula": "CrRh", "space_group": "Pmma", "share_of_atoms": 0.333, "formation_energy_eV_per_atom": -0.159, "structure_is_by_analogy": true}, {"formula": "CrRh3", "space_group": "Pm-3m", "share_of_atoms": 0.222, "formation_energy_eV_per_atom": -0.155, "structure_is_from": "the Materials Project"}], "energy_above_that_mixture_meV_per_atom": 32}, "structure": {"cell": {"a": 8.364, "b": 3.817, "c": 8.046, "beta": 107.25}, "sites": [["Cr", "4i", -0.0042, 0, 0.6711], ["Cr", "4i", 0.335, 0, 0.108], ["Rh", "2a", 0, 0, 0], ["Rh", "4i", 0.3341, 0, 0.4432], ["Ir", "4i", 0.3285, 0, 0.7762]], "relaxed_in": "r²SCAN", "before_relaxation": {"source": "a calculated one from the Alexandria database", "space_group": "C2/m", "cell": {"a": 8.314, "b": 3.766, "c": 7.941, "beta": 107.19}, "sites": [["Cr", "4i", 0.0009, 0, 0.6682], ["Cr", "4i", 0.3325, 0, 0.1081], ["Rh", "2a", 0, 0, 0], ["Rh", "4i", 0.3361, 0, 0.4392], ["Ir", "4i", 0.3306, 0, 0.7835]]}}, "notes_on_the_results": {"notes": ["The values with spin–orbit coupling rest on a further run, with no atom moved and the spins started along c. All the others leave it out. The coupling's change in the states at the Fermi level is only rough, above all near a band's edge, since its tetrahedra aren't corrected for the bands' curvature.", "The hull is built from a list of measured and predicted phases of these elements, in the same method. Most of those were relaxed by a learned potential and then loosely by DFT, which in a few left the potential's cell as it was. Where a further search of such a phase's structure and magnetic order ended lower and lowers the hull, that result counts."]}, "run_times": {"relaxation_and_ground_state": ["The learned potential PET-OMat, first guess at the structure, which DFT may not use (9 atoms): 11 s on 4 vCPUs (AMD EPYC).", "r²SCAN single point (9 atoms, 72 k-points, spin-polarised): 37 s on 4 vCPUs (Intel Xeon).", "r²SCAN single point (9 atoms, 288 k-points, spin-polarised, light settings): 16 s on 16 vCPUs (AMD EPYC).", "r²SCAN relaxation, 3 runs (spin-polarised): from 21 s (18 atoms, 150 k-points, 6 steps) to 40 s (9 atoms, 320 k-points, 7 steps) on 16 vCPUs, summing to 87 s.", "r²SCAN single point (9 atoms, 288 k-points, light settings): 14 s on 4 vCPUs (Intel Xeon).", "r²SCAN single point, 31 runs (spin-polarised): from 6 s (9 atoms, 288 k-points, light settings) to 38 s (18 atoms, 150 k-points, light settings) on 16 vCPUs, summing to 7.8 min.", "r²SCAN single point with band energies (18 atoms, 450 k-points, bands at 282 k-points, spin-polarised): 59 s on 16 vCPUs (AMD EPYC).", "r²SCAN single point with density of states (18 atoms, 96 k-points, 768-point k-mesh for the density of states, spin-polarised): 34 s on 16 vCPUs (AMD EPYC).", "r²SCAN+SOC single point with density of states (18 atoms, 96 k-points, 768-point k-mesh for the density of states): 2.5 min on 16 vCPUs (AMD EPYC).", "Together these used 3.7 vCPU-hours."]}}